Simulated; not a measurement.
{"material": "amorphous SiO₂/largely crystalline HfO₂ with an oxide layer of 75% Ta and 25% Li", "family": "dipole layers between amorphous silica and largely crystalline hafnia", "design": {"dopant": "Li", "codopant": "Ta", "share": 75}, "added_cations_1e14_per_cm2": {"Li": 1.81, "Ta": 5.44}, "method": "Learned potentials made this structure. NEP89 quenched the two films, and PET-MAD relaxed them, and then, with every mass set to 25 u, melted the middle of the stack at 5000 K, held it at 3200 K for 4.5 ps, cooled it to 1400 K in 9 ps and then to 100 K, and relaxed it. r²SCAN at 500 eV (PAW, Γ point, dipole correction) then relaxed it for up to 12 steps, towards 0.12 eV/Å. Atoms tagged 0 stayed where the potentials put them, and those tagged 2 moved as one body. The undoped stacks' and crystalline oxides' values were calculated beforehand in the DFT code, with the same PAW files. A threshold shift is the vacuum step of a blank, which is the same stack with a layer of HfO₂, less this stack's.", "check_against_measurements": "This method missed its check: for six elements, differences between mean shifts were 0.32 V off, where 0.25 was allowed and predicting no change gives 0.44. That supports a large change's direction, and not its size. The other quantities are unchecked. No measured shift was compared for Li.", "limits": "There is no silicon channel, gate metal or fixed charge, and the layer was put at the interface by hand. The potentials have no explicit long-range electrostatics. PET-MAD's energies favour large dipoles more than r²SCAN's do, so it probably exaggerates differences between layers. The slab's free faces can set its gap. The melt's height is fixed by an assumed volume for each oxide, which the added thickness mostly repeats.", "note": "This is one small glass. Its step scatters from glass to glass by 0.6 to 1.2 V, depending on the layer, so only the mean of many is a prediction. A state's shares are as the DFT code divides it among the atoms, and another division would give other shares.", "zero_of_the_shifts": "The blank only adds HfO₂ to HfO₂, which should shift nothing, yet its vacuum step lies 0.26 ± 0.05 V from that of the stack with no layer, for an unknown cause. So the zero of these shifts is unsure by about that much, and those from the blank were mostly more negative than the measured ones.", "threshold_shift_of_all_cells_V": {"mean": -0.517, "standard_error": 0.08, "cells": 126, "mean_from_the_stack_with_no_layer": -0.257}, "r2SCAN": {"vacuum_step_hafnia_less_silica_eV": -0.633, "slab_gap_eV": 3.669, "highest_filled_state_shares": {"O": 0.94, "Si": 0.0, "Hf": 0.06, "Li": 0.0, "Ta": 0.01}, "lowest_empty_state_shares": {"O": 0.36, "Si": 0.01, "Hf": 0.03, "Li": 0.0, "Ta": 0.59}, "threshold_shift_V": -0.937, "largest_force_left_eV_per_angstrom": 0.277, "dopants": {"Li": {"effective_coordination_number": 2.76, "oxygen_bond_angstrom": 2.002, "share_of_its_oxygens_on_Si": 1.0, "share_of_its_oxygens_on_Hf": 0.0}, "Ta": {"effective_coordination_number": 4.85, "oxygen_bond_angstrom": 1.934, "share_of_its_oxygens_on_Si": 0.26, "share_of_its_oxygens_on_Hf": 0.43}}, "Si_O_Si_bridges": 41, "oxygens_on_one_Si": 14, "O_O_bonds": 0}, "structure_from_the_learned_potentials": {"cell_angstrom": [10.5, 10.5, 29.0], "elements": "O Si Si O O Si Si O O Si O O O O O O Si Si O O O O O Si O O O O O Si O O Si Si Si O O O O O Si O Si O O Si O Si O O O O O O Si Si Si O Si O Si O O O O O Si Si Si O O O O O O O Hf O O Hf Hf O Hf O Hf O O Hf O O O Hf O O Hf O Hf O O Hf O O O O Hf O O O Hf Hf O O O Hf O Hf O Hf O O O Hf O Hf O Hf O O O Hf O O Hf O O Hf O Hf O O O Hf O O O O O O O Li O O O O O Ta Ta Ta O O O O Li Ta Ta Ta O O", "tags": "011101101001001000001100111100000101100011010011010001100011010011011000122121121211212112122221111211222212211222212111211221121211122122112122111111111111111111111111", "positions_angstrom": [[3.617, 1.126, 7.266], [5.23, 2.851, 13.543], [4.731, 0.073, 13.904], [3.969, 7.918, 15.574], [2.63, 7.328, 5.439], [6.206, 4.415, 11.09], [1.372, 1.416, 10.776], [6.095, 4.151, 5.676], [6.801, 6.956, 12.851], [1.507, 3.139, 6.062], [9.418, 0.23, 5.893], [2.268, 8.24, 9.971], [2.141, 4.634, 5.823], [0.182, 6.115, 5.885], [6.172, 3.091, 10.095], [10.441, 2.784, 5.729], [6.279, 2.517, 5.866], [1.749, 6.162, 6.215], [7.219, 9.412, 6.744], [8.988, 1.961, 7.816], [3.171, 0.397, 13.738], [5.481, 9.252, 13.285], [2.459, 2.173, 5.165], [8.832, 9.543, 6.845], [5.354, 3.914, 12.336], [8.355, 7.014, 10.806], [10.256, 8.423, 10.161], [1.408, 10.346, 11.184], [9.32, 8.074, 6.449], [2.61, 7.685, 8.534], [4.846, 8.746, 6.206], [6.202, 2.205, 7.465], [6.778, 5.261, 6.666], [8.062, 6.174, 12.205], [9.443, 6.507, 6.821], [8.029, 0.678, 10.136], [5.529, 1.3, 13.042], [1.699, 2.822, 7.657], [9.465, 6.393, 8.452], [7.808, 2.2, 5.414], [1.139, 8.823, 10.942], [5.696, 5.764, 10.35], [3.26, 8.761, 5.982], [2.287, 5.366, 13.027], [5.09, 1.649, 5.149], [9.194, 1.832, 6.191], [2.672, 1.736, 9.787], [5.423, 7.799, 12.621], [9.324, 9.931, 8.344], [7.685, 4.686, 11.653], [3.969, 6.852, 8.848], [2.619, 8.9, 7.46], [6.53, 4.688, 8.166], [0.038, 1.526, 9.843], [0.77, 10.482, 16.573], [3.077, 2.262, 8.293], [6.088, 8.315, 7.112], [6.265, 6.781, 6.622], [9.762, 6.86, 9.978], [1.4, 2.183, 12.196], [3.602, 1.123, 5.635], [4.201, 6.96, 13.207], [8.343, 5.433, 6.322], [1.749, 6.509, 7.822], [5.154, 8.132, 11.058], [0.285, 5.946, 10.831], [5.746, 3.326, 8.543], [9.2, 0.961, 9.1], [5.246, 7.219, 9.745], [5.972, 8.356, 8.744], [3.092, 10.142, 5.132], [4.138, 3.494, 8.393], [1.011, 0.971, 17.97], [0.164, 8.006, 21.844], [0.213, 9.757, 23.799], [5.348, 6.905, 17.824], [1.579, 9.755, 22.324], [1.122, 6.701, 14.717], [2.255, 6.028, 16.774], [6.828, 2.748, 22.343], [2.651, 9.88, 18.777], [5.416, 1.003, 21.854], [10.337, 1.079, 19.741], [6.108, 3.081, 14.871], [9.42, 4.499, 23.435], [8.586, 4.702, 18.525], [8.272, 9.753, 23.864], [10.33, 4.49, 19.715], [3.144, 7.919, 18.726], [7.939, 4.498, 22.056], [3.694, 4.182, 18.167], [6.828, 6.249, 22.342], [3.014, 9.753, 23.859], [8.274, 6.252, 23.864], [1.579, 2.754, 22.322], [8.951, 1.39, 18.09], [5.364, 0.819, 19.757], [1.719, 5.616, 19.873], [7.013, 6.747, 19.989], [6.831, 9.75, 22.338], [1.329, 10.022, 20.184], [3.606, 1.282, 18.859], [5.458, 2.748, 23.815], [5.412, 4.498, 21.856], [1.578, 6.255, 22.324], [2.694, 8.006, 22.04], [9.87, 6.398, 19.924], [7.942, 8.0, 22.051], [9.418, 8.001, 23.434], [4.749, 3.534, 16.278], [9.484, 6.308, 16.328], [5.414, 7.994, 21.856], [8.272, 2.748, 23.868], [9.42, 1.002, 23.433], [5.458, 6.247, 23.815], [8.791, 7.915, 20.075], [0.162, 4.504, 21.843], [7.866, 10.193, 18.074], [5.067, 10.342, 15.478], [6.473, 1.219, 18.081], [0.215, 2.754, 23.8], [1.997, 2.015, 14.144], [6.364, 4.15, 17.472], [4.161, 4.502, 23.437], [5.457, 9.751, 23.806], [7.192, 6.077, 17.802], [8.178, 7.998, 18.123], [2.696, 1.003, 22.038], [9.352, 5.917, 13.138], [4.161, 8.002, 23.437], [4.355, 6.191, 20.14], [6.466, 2.563, 20.228], [2.308, 2.703, 18.184], [2.692, 4.507, 22.041], [0.214, 6.252, 23.801], [5.187, 8.002, 19.703], [0.167, 1.008, 21.843], [4.162, 1.001, 23.435], [9.218, 2.795, 20.113], [3.018, 2.405, 16.351], [7.945, 1.001, 22.048], [7.645, 2.888, 18.674], [3.015, 2.754, 23.851], [3.015, 6.256, 23.856], [9.159, 8.422, 14.151], [1.305, 2.719, 20.057], [1.207, 8.031, 12.351], [2.022, 9.525, 16.869], [7.408, 9.579, 16.153], [8.183, 9.279, 10.041], [3.725, 3.026, 14.059], [0.767, 0.9, 15.273], [5.453, 9.394, 18.002], [0.864, 3.922, 14.98], [6.982, 7.186, 15.93], [8.815, 8.156, 15.827], [3.146, 5.99, 18.784], [0.6, 5.255, 16.193], [9.275, 9.851, 19.634], [4.154, 9.703, 20.213], [9.889, 9.586, 16.751], [6.768, 9.692, 20.118], [6.678, 1.324, 11.152], [3.153, 6.451, 14.721], [5.585, 8.642, 16.311], [0.734, 6.257, 12.747], [0.682, 4.112, 17.79], [4.304, 5.213, 15.418]]}, "structure_after_r2SCAN": {"cell_angstrom": [10.5, 10.5, 29.0], "elements": "O Si Si O O Si Si O O Si O O O O O O Si Si O O O O O Si O O O O O Si O O Si Si Si O O O O O Si O Si O O Si O Si O O O O O O Si Si Si O Si O Si O O O O O Si Si Si O O O O O O O Hf O O Hf Hf O Hf O Hf O O Hf O O O Hf O O Hf O Hf O O Hf O O O O Hf O O O Hf Hf O O O Hf O Hf O Hf O O O Hf O Hf O Hf O O O Hf O O Hf O O Hf O Hf O O O Hf O O O O O O O Li O O O O O Ta Ta Ta O O O O Li Ta Ta Ta O O", "tags": "011101101001001000001100111100000101100011010011010001100011010011011000122121121211212112122221111211222212211222212111211221121211122122112122111111111111111111111111", "positions_angstrom": [[3.617, 1.126, 7.266], [5.201, 2.996, 13.58], [4.577, 0.264, 13.796], [3.625, 8.265, 15.394], [2.63, 7.328, 5.439], [6.152, 4.489, 11.095], [1.361, 1.378, 10.72], [6.095, 4.151, 5.676], [6.586, 7.076, 12.796], [1.507, 3.139, 6.062], [9.418, 0.23, 5.893], [2.234, 8.242, 9.96], [2.141, 4.634, 5.823], [0.182, 6.115, 5.885], [6.154, 3.144, 10.114], [10.441, 2.784, 5.729], [6.279, 2.517, 5.866], [1.749, 6.162, 6.215], [7.219, 9.412, 6.744], [8.988, 1.961, 7.816], [3.025, 0.543, 13.466], [5.327, 9.388, 13.319], [2.459, 2.173, 5.165], [8.832, 9.543, 6.845], [5.282, 4.028, 12.345], [8.21, 7.125, 10.729], [10.22, 8.394, 10.139], [1.335, 10.322, 11.201], [9.32, 8.074, 6.449], [2.61, 7.685, 8.534], [4.846, 8.746, 6.206], [6.202, 2.205, 7.465], [6.778, 5.261, 6.666], [7.881, 6.357, 12.17], [9.443, 6.507, 6.821], [8.035, 0.695, 10.141], [5.484, 1.458, 13.034], [1.699, 2.822, 7.657], [9.465, 6.393, 8.452], [7.808, 2.2, 5.414], [1.094, 8.777, 10.952], [5.646, 5.83, 10.351], [3.26, 8.761, 5.982], [2.192, 5.41, 13.134], [5.09, 1.649, 5.149], [9.194, 1.832, 6.191], [2.686, 1.671, 9.76], [5.239, 7.953, 12.589], [9.324, 9.931, 8.344], [7.616, 4.816, 11.667], [3.969, 6.852, 8.848], [2.619, 8.9, 7.46], [6.53, 4.688, 8.166], [0.056, 1.491, 9.769], [0.413, 10.885, 16.361], [3.077, 2.262, 8.293], [6.088, 8.315, 7.112], [6.265, 6.781, 6.622], [9.665, 6.857, 9.991], [1.344, 2.293, 12.048], [3.602, 1.123, 5.635], [3.97, 7.152, 13.093], [8.343, 5.433, 6.322], [1.749, 6.509, 7.822], [5.064, 8.27, 11.013], [0.065, 5.868, 10.896], [5.746, 3.326, 8.543], [9.193, 0.949, 9.085], [5.214, 7.285, 9.757], [5.972, 8.356, 8.744], [3.092, 10.142, 5.132], [4.138, 3.494, 8.393], [0.464, 1.39, 17.749], [-0.419, 8.487, 21.692], [-0.37, 10.238, 23.647], [4.848, 7.327, 17.669], [0.996, 10.236, 22.172], [0.916, 7.064, 14.584], [1.934, 6.325, 16.605], [6.245, 3.23, 22.191], [2.125, 10.283, 18.656], [4.834, 1.484, 21.702], [9.783, 1.508, 19.558], [5.968, 3.32, 14.947], [8.836, 4.981, 23.283], [8.112, 5.144, 18.353], [7.689, 10.234, 23.712], [9.83, 4.923, 19.529], [2.652, 8.316, 18.578], [7.356, 4.98, 21.904], [3.246, 4.501, 18.02], [6.245, 6.731, 22.19], [2.432, 10.234, 23.706], [7.69, 6.734, 23.712], [0.996, 3.236, 22.169], [8.362, 1.764, 17.96], [4.778, 1.335, 19.624], [1.242, 5.974, 19.592], [6.504, 7.22, 19.856], [6.248, 10.232, 22.186], [0.759, 10.477, 20.021], [3.04, 1.701, 18.666], [4.875, 3.23, 23.663], [4.829, 4.979, 21.704], [0.995, 6.736, 22.172], [2.111, 8.487, 21.888], [9.404, 6.831, 19.802], [7.359, 8.482, 21.899], [8.835, 8.483, 23.282], [4.378, 3.754, 16.182], [9.182, 6.845, 16.204], [4.83, 8.475, 21.704], [7.689, 3.23, 23.716], [8.837, 1.483, 23.281], [4.876, 6.728, 23.663], [8.32, 8.347, 19.972], [-0.421, 4.985, 21.691], [7.221, 10.604, 18.02], [4.7, 10.702, 15.394], [5.854, 1.725, 17.928], [-0.368, 3.236, 23.648], [1.921, 2.1, 13.979], [5.872, 4.602, 17.386], [3.578, 4.984, 23.284], [4.874, 10.232, 23.653], [6.698, 6.509, 17.732], [7.724, 8.43, 18.023], [2.113, 1.484, 21.886], [9.106, 6.256, 13.172], [3.578, 8.483, 23.284], [3.888, 6.603, 19.987], [5.922, 3.047, 20.079], [1.756, 3.132, 17.979], [2.109, 4.988, 21.888], [-0.369, 6.734, 23.649], [4.64, 8.45, 19.569], [-0.416, 1.49, 21.69], [3.579, 1.483, 23.283], [8.691, 3.242, 19.937], [2.427, 2.851, 16.12], [7.362, 1.482, 21.896], [7.125, 3.328, 18.532], [2.432, 3.235, 23.699], [2.432, 6.737, 23.704], [8.636, 8.847, 13.977], [0.756, 3.163, 19.856], [1.081, 7.915, 12.296], [1.732, 10.039, 16.685], [6.99, 9.986, 16.077], [8.26, 9.288, 10.197], [3.682, 3.098, 14.097], [0.457, 1.22, 14.998], [5.058, 9.784, 17.879], [0.199, 4.602, 14.553], [6.591, 7.556, 15.85], [8.412, 8.626, 15.679], [2.727, 6.354, 18.596], [0.18, 5.724, 16.006], [8.692, 10.299, 19.537], [3.61, 10.162, 20.045], [9.603, 9.925, 16.513], [6.182, 10.225, 19.998], [6.74, 1.41, 11.176], [2.905, 6.693, 14.624], [5.188, 8.961, 16.2], [0.527, 6.133, 12.814], [0.157, 4.506, 17.536], [4.062, 5.465, 15.358]]}, "run_times": ["melt and quench of 2 cells with the learned potential PET-MAD, 64 runs (168 atoms): 2,199 to 11,601 s each on 4 vCPUs (AMD EPYC, Intel Xeon).", "r²SCAN relaxation, 127 runs (168 atoms): 124 to 690 s each on 16 vCPUs (AMD EPYC, Intel Xeon).", "HSE06 single point, 4 runs (168 atoms): 436 to 1,161 s each on 16 vCPUs (AMD EPYC, Intel Xeon)."]}